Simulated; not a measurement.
{"series": "The I2 stacking fault on (0 0 0 1) in wurtzite Ga(1−x)Sc(x)N", "what_changes": "the composition", "about": "These values are gathered from the members' own records, and the series may have further members that aren't given here. A pair of members is compared in the methods that have both. The methods disagree on it if two put it in opposite orders, each by more than any stated margin, and it's otherwise too close to tell if one is within that margin. Signs are counted likewise. A percentage is null where the mean size is within the margin. Agreement between methods doesn't show that they're right.", "quantities": [{"quantity": "the fault's energy, in mJ/m²", "methods_and_checks": ["r²SCAN relaxed a member in our DFT code, with plane waves and PAW, and any other functional is a single point on that structure, scaled to its own volume but for HSE06 and TASK. The changes from the pure host missed their check against six measured alloys, of Cu, Ag, Ni and Ge. All fell, as measured, but five fell too far, and the median error was 91% (19 mJ/m²). In Cu that can take the energy below zero, where the measured ones stay positive. The one semiconductor was GeSi, whose measured change is within its own error. Real alloys needn't be random."], "members": [{"member": "x = 0", "r2SCAN": 51.5, "HSE06": 69.3, "PBEsol": 42.5, "r2SCAN in VASP": 46.3}, {"member": "x = 0.083", "note": "Its 3 quasirandom cells span 1.8 mJ/m².", "r2SCAN": 91.2, "HSE06": 110.0, "PBEsol": 80.1}, {"member": "x = 0.167", "note": "Its 3 quasirandom cells span 6.8 mJ/m².", "r2SCAN": 140.0, "HSE06": 159.0, "PBEsol": 128.0}, {"member": "x = 0.25", "note": "Its 3 quasirandom cells span 2.7 mJ/m².", "r2SCAN": 191.0, "HSE06": 211.0, "PBEsol": 180.0}], "agreement": {"margin": 3.0, "all methods": {"on_each_member's_sign": {"agree": 4, "disagree": 0}, "on_each_pair's_order": {"agree": 6, "disagree": 0}}, "HSE06 against r2SCAN": {"on_each_member's_sign": {"agree": 4, "disagree": 0}, "on_each_pair's_order": {"agree": 6, "disagree": 0}, "mean_difference": 18.9, "mean_absolute_difference_as_percent_of_the_mean_size": 16.0, "mean_absolute_difference_in_changes_between_members_as_percent_of_their_mean_size": 1.5}, "PBEsol against r2SCAN": {"on_each_member's_sign": {"agree": 4, "disagree": 0}, "on_each_pair's_order": {"agree": 6, "disagree": 0}, "mean_difference": -10.8, "mean_absolute_difference_as_percent_of_the_mean_size": 9.1, "mean_absolute_difference_in_changes_between_members_as_percent_of_their_mean_size": 1.9}}}]}